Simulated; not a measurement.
{"formula": "Y6SeO12", "space_group": "R-3", "property": "point defect", "of": {"defect": "Nd on Y's site"}, "method": {"name": "HSE06 supercell at one k-point, with the atoms held where r²SCAN left them after a search in PBEsol, and corrected for its size, with the 4f electrons of Nd held in the core, as many as Nd³⁺ has", "program": "VASP 6.6.1, with our DFT code for the band gap and the permittivities, and pydefect 0.10.1 for the correction", "known_error": "This sort of defect wasn't checked systematically, but donors' levels deeper than 0.1 eV were 0.3 eV from measured ones on average, and anion vacancies' 0.5 eV; any level at which the 4f shell of Nd gains or loses an electron is missing, and so is any charge that needs one."}, "notes": ["Charges from +2 to −4 were calculated, in a supercell of 76 atoms whose images lie 9.7 Å apart. There, at one mean-value k-point, away from Γ, VASP relaxed 25 defect structures with PBEsol, and then, with r²SCAN, the best at each charge that the defect held. A relaxation stops, often at its first step in the second functional, once it is predicted to gain under 4 meV more in the first or 8 meV in the second, and that gain is counted. One that runs out of steps may have up to 50 meV left. The size correction (after Kumagai and Oba) uses a static permittivity of 14.3 to 15.6 by axis.", "An electron that might trap itself beside it wasn't sought.", "The remaining notes are on the crystal's structure and ground state.", "The gap in r²SCAN is typically 20 to 30% too narrow, by our tests."], "caution": "Some of these results are doubtful; see the notes after them.", "structure": {"cell": {"a": 9.664, "c": 9.29}, "sites": [["Y", "18f", 0.045, 0.2554, 0.6456], ["Se", "3a", 0, 0, 0], ["O", "18f", 0.0337, 0.2266, 0.4033], ["O", "18f", 0.0436, 0.1772, 0.8925]], "relaxed_in": "r²SCAN", "starting_structure": "a guess, made by putting other elements into another crystal's structure, and relaxing or resizing it with learned potentials"}, "values": {"stable_charges": null, "transition_levels": null}, "ground_state": {"method": "r²SCAN", "program": "our DFT code", "energy_above_hull_meV_per_atom": 8, "magnetic_order": "none"}, "notes_on_the_results": {"notes": ["VASP then ran HSE06 on seven of the defect's structures and on the perfect cell, with the atoms held. Those are the states that were stable in r²SCAN or might become so, and the hybrid hasn't tested any other charge. The valence-band top is the perfect cell's highest level, moved by r²SCAN's step from its k-point to the true top, and the gap of 3.9 eV is HSE06's by our DFT code.", "Its levels in HSE06 aren't settled, since the study in r²SCAN, with self-interaction taken out, traps a hole on it, and the hybrid binds it less than that study does, and by under 0.6 eV if at all, on a structure from that study.", "Counting from the valence-band top, the study from r²SCAN's energies, in the same gap, has (+1/0) at 0.84 eV; (0/−2) at 2.70 eV; (−2/−4) at 2.89 eV. That study's energy at a charge of +1 isn't plain r²SCAN's, whose self-interaction tends to spread a carrier. The trapped hole's energy is taken from its orbital, as calculated in the same structure without that carrier. Not all of that study's levels are settled.", "These further numbers aren't settled. By HSE06's own states, at +2, +1, 0, −1, −2, −3 and −4, (+2/+1) lies 0.38 eV above the valence-band top, (+1/0) lies 0.48 eV above the valence-band top, (0/−2) lies 1.11 eV below the conduction-band bottom and (−2/−4) lies 0.92 eV below the conduction-band bottom."]}, "run_times": {"this_property": ["Our DFT code, r²SCAN single point (19 atoms, 54 k-points): 7 s on 4 vCPUs (Intel Xeon).", "Our DFT code, HSE06 single point with band energies (19 atoms, 54 k-points, bands at 1 k-point): 68 s on 16 vCPUs (Intel Xeon).", "Our DFT code, r²SCAN single point with band energies (19 atoms, 100 k-points, bands at 4 k-points): 12 s on 4 vCPUs (Intel Xeon).", "Our DFT code, r²SCAN DFPT Γ-point phonons, permittivity and Born charges with their ground state (19 atoms, 81 k-points, further k-points of its own for the field's response): 54 s on 16 vCPUs (AMD EPYC).", "pydefect, finite-size charge corrections, 41 runs: 2 to 9 s each on 4 vCPUs, summing to 2.7 min.", "Its runs, timed or not, include those on the perfect crystal, and the semilocal search for the defect's structures."]}}